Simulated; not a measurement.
{"series": "Guests put into the same voids of amorphous W₄N, in which only the guest changes", "guest": "Ru", "host": "amorphous W₄N", "what": "One extra Ru atom, put in turn into each cell's roomiest void and the roomiest that lies 4.5 Å or more from that, and the lowest way that was found out of the place in which it comes to rest. That can be the site of a host atom, which it has pushed away. These are single hops, often uphill or with neighbours moving too, and not a path across the film.", "method": "Plane-wave PAW DFT in our DFT code, in neutral cells at the host's own lattice, with a Gaussian smearing of 0.1 eV and no vibrational terms. r²SCAN relaxed the atoms to about 0.025 eV/Å, and ran climbing-image elastic bands to 0.06, at the one k-point (¼, ¼, ¼) and without the program's default test that a top has only one unstable direction. Its energies are single points with a search for lower electronic states, on a shifted 2×2×2 mesh, with a smooth cutoff centred on 510 eV, and are extrapolated to no smearing. PBEsol and RPBE have the same structures, scaled to the host's volume in that functional, with no relaxation or search of their own, so a very low barrier can come out negative. They start from r²SCAN's state, or for a foreign guest from V to Ni afresh, with a moment on it.", "search": "The learned potential PET-MAD-S 1.6 let the guest fall, up to six times, to any lower state that it found within 2 Å or behind a barrier under 0.3 eV. It then pulled it in up to 16 directions until it rested in a well 2 Å or more away, and relaxed up to six of those paths. r²SCAN ran up to four of the lowest. From r²SCAN's start, another learned potential then made bands to up to 32 points around the guest, and r²SCAN ran up to three of the lowest. Where r²SCAN met a lower start, both searches proposed again from there, for up to six rounds in all. r²SCAN's lowest band from the last start that moves the guest 1.8 Å or more is given, with any that ends in a well preferred. In 2 of the voids a like guest's result pointed to a much lower path or site, so its path, or its whole structure with this guest in its place, was tried too, with more rounds from any lower start. ", "definitions": "The solution energy is the cell's with the guest, less the host's and that of an atom of the guest's element. Where the host relaxed to a lower state once the guest was taken out, that state is the reference (host_settled_by_eV). The barrier is the path's top over its start, and the top over the element is the sum of those two. Any settling of the glass along the path counts in its top and end. Where the guest's resting place includes the chief moves of a still lower state, which the same cell reached once a guest was taken out in another run, that one is the reference (host_settled_in_another_run_by_eV). An element's reference is its crystal, relaxed in each functional: hexagonal close-packed Ru. A rate is (kT/h) exp(−barrier/kT), with that prefactor assumed, for a guest that is already at the start. It ignores the hop back, and so is no rate of diffusion. Neighbours lie within 0.45 Å of the sum of the two covalent radii. Charges and volumes are Bader's, and are null where the program warned of unstable basins at or beside the guest, and for Be, whose charges proved erratic. Moments are Hirshfeld's, and in a host that is otherwise no magnet a small one on the cell alone may be an artefact. atoms_near lists those within 3.6 Å of the guest, by their x, y and z from it in Å. band is at the one k-point, and gives each image's distance of the guest from its start in Å, and its energy in eV. Of the other bands, an unfinished one was usually stopped as too high, so its top is no saddle, and one to no well ends under 0.05 eV below its top. band's_warnings are the program's own codes. estimated_change_at_a_relaxed_volume_eV comes from the pressures and the bulk modulus, and isn't included in any value.", "lab_check": "This missed its check. It rests on three loose measurements of Cu's activation energy, with a mark of 25% on average. The last probably includes the energy of solution, and our mean top over the element is 58% under it. We found no value that we could use for amorphous Ta–N, Ta–Si–N, Ti–Si–N, W–N or a carbide. In 32 scored cases in metallic glasses the same barrier was on average 53% off, and too low in all. So these single hops' barriers and rates shouldn't be taken for those of long-range diffusion. No solution energy was checked.", "known_errors": "Sites differ, so in nitrides and carbides a case's mean solution energy has a standard error of about 0.24 eV (34% of its typical size), and its mean barrier one of 0.23 eV (18%). In other hosts those are 0.16 eV (26%) and 0.18 eV (16%). A missed path leaves a barrier too high, and a missed site leaves a solution energy too high and usually its barrier too low. A settling of the glass that no run exposed counts as binding, and leaves a solution energy too low. The later rounds of the search lowered the first round's top by over 0.1 eV in 161 of 791 voids. In 5% of hops the motion across the top is chiefly the host's, so the barrier of the guest's own step may differ. In 15 cases, a search twice as hard from another seed moved 90 solution energies by a mean of 0.24 eV (31% of their mean size): 22 down and 14 up by over 0.1 eV, and at worst by 2.0. It moved 88 barriers by a mean of 0.29 eV (22% of their mean size): 22 down and 24 up by over 0.1 eV, and at worst by 2.5. It moved those 15 cases' mean barriers by a mean of 0.16 eV (12% of their mean size). Going from the one k-point to the mesh moved 1309 barriers of voids and vacancies by a mean of 0.05 eV (5% of their mean size), and a 3×3×3 mesh then moved 16 voids' barriers by a mean of 0.02 eV (1% of their mean size). VASP's r²SCAN, on the same structures, differed from 23 barriers by a mean of 0.005 eV (0.5% of their mean size). The test of a top's order left 13 voids' barriers unchanged, 12 of them in metallic glasses. Three more, in trial cells of nitrides, gave no comparison, as the repeat found a lower start. No larger cell was tried.", "the_host": {"cells": "3 periodic cells with no surface, chosen from four or five for a low energy and no strong Bragg peak, though so small a cell can be partly ordered or demixed. Learned potentials quenched them from the melt (NEP89, under 1 GPa, at about 200 and 600 K/ps; PET-MAD-S 1.6 at about 1000 K/ps), with springs to keep hot anions from pairing. The learned PET-MAD-S 1.6 annealed each briefly and kept whichever of 550 or more local disturbances, swaps of unlike atoms among them, lowered it, and r²SCAN relaxed it to about zero stress. Such a glass can still settle further, and a deposited film can be more porous, less pure or crystalline.", "atoms_in_a_cell": {"N": 20, "W": 80}, "in_r²SCAN_without_spin": {"density_g_cm3": 17.42, "one_cell's_rough_bulk_modulus_GPa": 300, "states_at_the_Fermi_level_per_eV_and_atom": 0.53, "mean_Bader_charges_e": {"N": -1.56, "W": 0.39}}}, "over_the_voids": {"solution_energy_eV": {"count": 6, "mean": {"PBEsol": 0.6, "RPBE": 0.67}, "r²SCAN's_standard_error": 0.42, "methods'_agreement_beyond_0.05_eV": {"on_each_member's_sign": {"agree": 5, "disagree": 0, "too_close_to_tell": 1}, "on_each_pair's_order": {"agree": 14, "disagree": 0, "too_close_to_tell": 1}}}, "barrier_eV": {"count": 6, "mean": {"PBEsol": 1.68, "RPBE": 1.63}, "r²SCAN's_range": [2.89], "r²SCAN's_standard_error": 0.36, "methods'_agreement_beyond_0.05_eV": {"on_each_member's_sign": {"agree": 6, "disagree": 0}, "on_each_pair's_order": {"agree": 14, "disagree": 1}}}, "top_over_the_element_eV": {"count": 6, "mean": {"r²SCAN": 2.39, "PBEsol": 2.28, "RPBE": 2.3}, "r²SCAN's_range": [3.57], "r²SCAN's_standard_error": 0.38, "methods'_agreement_beyond_0.05_eV": {"on_each_member's_sign": {"agree": 6, "disagree": 0}, "on_each_pair's_order": {"agree": 14, "disagree": 1}}}}, "voids": [{"cell": 1, "solution_energy_eV": {"r²SCAN": 0.67, "PBEsol": 0.73, "RPBE": 0.56}, "barrier_eV": {"r²SCAN": 2.89, "PBEsol": 2.78, "RPBE": 2.63}, "top_over_the_element_eV": {"r²SCAN": 3.57, "PBEsol": 3.52, "RPBE": 3.19}, "end_over_start_eV": {"r²SCAN": 2.73, "PBEsol": 2.68, "RPBE": 2.51}, "log10_of_the_hop's_rate_per_s": {"100 °C": {"r²SCAN": -26.2, "PBEsol": -24.7, "RPBE": -22.6, "spread": 3.6}, "400 °C": {"r²SCAN": -8.5, "PBEsol": -7.7, "RPBE": -6.5, "spread": 2.0}}, "in_r²SCAN": {"start's_distance_from_the_void_Å": 1.0, "at_the_start": {"neighbours": {"W": {"count": 12, "shortest_Å": 2.38, "mean_Å": 2.83}}, "charge_e": -0.94, "volume_Å³": 15.9, "moment_μB": 0.0}, "host_atoms_displaced_over_1_Å_at_the_start": {"N": 1}, "rise_in_the_cell's_pressure_on_insertion_GPa": 3.12, "estimated_change_at_a_relaxed_volume_eV": {"solution_energy": -0.15, "barrier": -0.11}, "at_the_top": {"neighbours": {"N": {"count": 1, "shortest_Å": 2.01, "mean_Å": 2.01}, "W": {"count": 10, "shortest_Å": 2.39, "mean_Å": 2.79}}, "charge_e": -0.58, "volume_Å³": 15.6, "moment_μB": 0.0}, "moving_most_across_the_top": "the guest", "at_the_end": {"neighbours": {"N": {"count": 1, "shortest_Å": 2.05, "mean_Å": 2.05}, "W": {"count": 11, "shortest_Å": 2.45, "mean_Å": 2.82}}, "charge_e": -0.71, "volume_Å³": 15.3, "moment_μB": 0.0}, "jump_Å": 2.22, "neighbours_left_behind": 5, "other_atoms_that_moved_over_1_Å": ["W 1.4"], "band": [[0.0, 0.0], [0.1, 0.02], [0.5, 0.84], [1.0, 1.81], [1.7, 2.78], [2.0, 2.72], [2.2, 2.66]], "band's_warnings": ["neb_end_point"], "other_bands'_tops_eV": ["2.78", "3.35 (unfinished)", "3.99 (unfinished)", "4.01 (unfinished)", "4.06 (unfinished)", "3.47 (unfinished)"], "moved_with_spin": false, "rise_in_the_cell's_pressure_from_start_to_top_GPa": 0.98}}, {"cell": 1, "took_the_site_of_a_host_atom": "W", "solution_energy_eV": {"r²SCAN": 1.69, "PBEsol": 1.54, "RPBE": 1.66}, "barrier_eV": {"PBEsol": 1.75, "RPBE": 1.59}, "top_over_the_element_eV": {"r²SCAN": 3.41, "PBEsol": 3.29, "RPBE": 3.25}, "end_over_start_eV": {"r²SCAN": -0.64, "PBEsol": -0.54, "RPBE": -0.69}, "log10_of_the_hop's_rate_per_s": {"100 °C": {"r²SCAN": -10.3, "PBEsol": -10.7, "RPBE": -8.5, "spread": 2.2}, "400 °C": {"r²SCAN": 0.3, "PBEsol": 0.1, "RPBE": 1.3, "spread": 1.2}}, "in_r²SCAN": {"start's_distance_from_the_void_Å": 2.0, "at_the_start": {"neighbours": {"N": {"count": 1, "shortest_Å": 2.02, "mean_Å": 2.02}, "W": {"count": 11, "shortest_Å": 2.41, "mean_Å": 2.84}}, "charge_e": -0.46, "volume_Å³": 15.6, "moment_μB": 0.0, "atoms_near": "N 0.00 2.00 -0.28; W 1.27 -1.42 -1.48; W -1.65 -0.92 1.67; W 2.01 1.96 0.32; W -2.69 -0.23 -0.90; W -1.09 -2.61 -0.62; W -0.82 -0.48 -2.73; W -0.56 2.37 1.59; W 0.91 1.78 -2.13; W 0.89 -2.46 1.31; W 0.76 0.19 2.87; W 2.77 -0.47 1.29; N -1.17 0.86 2.79; W 3.30 0.02 -1.42"}, "host_atoms_displaced_over_1_Å_at_the_start": {"W": 2}, "rise_in_the_cell's_pressure_on_insertion_GPa": 2.27, "estimated_change_at_a_relaxed_volume_eV": {"solution_energy": -0.08, "barrier": -0.06}, "at_the_top": {"neighbours": {"N": {"count": 1, "shortest_Å": 1.99, "mean_Å": 1.99}, "W": {"count": 11, "shortest_Å": 2.45, "mean_Å": 2.91}}, "charge_e": -0.47, "volume_Å³": 15.8, "moment_μB": 0.0}, "moving_most_across_the_top": "W, 2.5 Å from the guest", "at_the_end": {"neighbours": {"N": {"count": 2, "shortest_Å": 2.2, "mean_Å": 2.24}, "W": {"count": 11, "shortest_Å": 2.47, "mean_Å": 2.87}}, "charge_e": -0.39, "volume_Å³": 14.8, "moment_μB": 0.0}, "jump_Å": 2.76, "neighbours_left_behind": 7, "other_atoms_that_moved_over_1_Å": ["W 2.4", "W 2.0"], "band": [[0.0, 0.0], [0.8, 1.02], [1.1, 1.81], [1.2, 1.03], [1.6, 0.45], [1.7, 0.38], [1.7, 0.33], [1.7, 0.59], [2.0, 1.28], [2.6, -0.13], [2.8, -0.53]], "other_bands'_tops_eV": ["1.99 (unfinished)", "3.91 (unfinished)", "4.20 (unfinished)"], "moved_with_spin": false, "rise_in_the_cell's_pressure_from_start_to_top_GPa": 0.73}}, {"cell": 2, "doubts": ["Some of these results are doubtful; see the notes after them."], "barrier_eV": {"RPBE": 0.54}, "end_over_start_eV": {"PBEsol": 0.35, "RPBE": 0.09}, "log10_of_the_hop's_rate_per_s": {"100 °C": {"r²SCAN": 4.4, "PBEsol": 3.8, "RPBE": 5.6, "spread": 1.8}, "400 °C": {"r²SCAN": 8.5, "PBEsol": 8.1, "RPBE": 9.1, "spread": 1.0}}, "in_r²SCAN": {"start's_distance_from_the_void_Å": 0.7, "at_the_start": {"neighbours": {"N": {"count": 1, "shortest_Å": 2.12, "mean_Å": 2.12}, "W": {"count": 11, "shortest_Å": 2.43, "mean_Å": 2.81}}, "charge_e": -0.72, "volume_Å³": 16.0, "moment_μB": 0.0, "atoms_near": "N 1.40 0.71 1.43; W -1.87 0.34 -1.52; W -1.88 -1.61 0.65; W 2.13 1.40 -0.49; W 0.78 -1.85 -1.81; W 0.15 -0.64 2.65; W 0.28 2.48 1.27; W 2.53 -0.92 0.86; W -2.24 0.95 1.74; W 0.65 -2.87 0.67; W 1.08 0.78 -2.79; N -0.57 1.31 2.77; W -0.69 2.87 -1.23; N -0.78 1.56 -2.92"}, "host_atoms_displaced_over_1_Å_at_the_start": {"N": 1}, "rise_in_the_cell's_pressure_on_insertion_GPa": 2.63, "estimated_change_at_a_relaxed_volume_eV": {"solution_energy": -0.11, "barrier": -0.06}, "at_the_top": {"neighbours": {"N": {"count": 1, "shortest_Å": 2.16, "mean_Å": 2.16}, "W": {"count": 10, "shortest_Å": 2.43, "mean_Å": 2.73}}, "charge_e": -0.68, "volume_Å³": 15.1, "moment_μB": 0.0}, "moving_most_across_the_top": "W, 4.8 Å from the guest", "at_the_end": {"neighbours": {"W": {"count": 10, "shortest_Å": 2.4, "mean_Å": 2.78}}, "charge_e": -0.99, "volume_Å³": 16.9, "moment_μB": 0.0}, "jump_Å": 2.57, "neighbours_left_behind": 8, "other_atoms_that_moved_over_1_Å": ["W 1.3", "W 1.1", "W 1.0", "W 1.0"], "band": [[0.0, 0.0], [0.2, 0.26], [0.8, 0.28], [0.8, 0.63], [1.0, 0.33], [0.9, 0.16], [0.9, 0.36], [1.4, 0.44], [2.0, 0.34], [2.4, 0.29], [2.6, 0.07]], "other_bands'_tops_eV": ["0.63", "0.90", "0.98", "1.24", "1.26"], "moved_with_spin": false, "rise_in_the_cell's_pressure_from_start_to_top_GPa": 0.68}, "notes_on_the_results": {"doubts": ["The motion across the top is chiefly that of other atoms, so the barrier of the hopping atom's own step may differ."]}}, {"cell": 2, "doubts": ["Some of these results are doubtful; see the notes after them."], "solution_energy_eV": {"r²SCAN": 0.78, "PBEsol": 0.76, "RPBE": 0.75}, "barrier_eV": {"r²SCAN": 1.23, "PBEsol": 1.26, "RPBE": 1.15}, "top_over_the_element_eV": {"r²SCAN": 2.0, "PBEsol": 2.02, "RPBE": 1.9}, "end_over_start_eV": {"r²SCAN": -1.03, "PBEsol": -0.86, "RPBE": -1.08}, "log10_of_the_hop's_rate_per_s": {"100 °C": {"r²SCAN": -3.7, "PBEsol": -4.2, "RPBE": -2.7, "spread": 1.5}, "400 °C": {"r²SCAN": 4.0, "PBEsol": 3.7, "RPBE": 4.5, "spread": 0.8}}, "in_r²SCAN": {"start's_distance_from_the_void_Å": 1.0, "at_the_start": {"neighbours": {"N": {"count": 2, "shortest_Å": 2.04, "mean_Å": 2.06}, "W": {"count": 10, "shortest_Å": 2.47, "mean_Å": 2.84}}, "charge_e": -0.17, "volume_Å³": 14.7, "moment_μB": 0.0}, "host_atoms_displaced_over_1_Å_at_the_start": {"N": 1, "W": 1}, "rise_in_the_cell's_pressure_on_insertion_GPa": 3.12, "estimated_change_at_a_relaxed_volume_eV": {"solution_energy": -0.16, "barrier": -0.03}, "at_the_top": {"neighbours": {"N": {"count": 2, "shortest_Å": 2.04, "mean_Å": 2.07}, "W": {"count": 10, "shortest_Å": 2.38, "mean_Å": 2.84}}, "charge_e": -0.2, "volume_Å³": 14.5, "moment_μB": 0.0}, "moving_most_across_the_top": "W, 2.4 Å from the guest", "at_the_end": {"neighbours": {"W": {"count": 9, "shortest_Å": 2.43, "mean_Å": 2.69}}, "charge_e": -0.93, "volume_Å³": 16.7, "moment_μB": 0.0}, "jump_Å": 2.66, "neighbours_left_behind": 8, "other_atoms_that_moved_over_1_Å": ["W 1.7", "N 1.2"], "band": [[0.0, 0.0], [0.1, 0.24], [0.2, 1.29], [0.2, 0.76], [0.3, 0.64], [0.8, 0.89], [1.3, 0.68], [1.8, 0.55], [2.2, 0.44], [2.6, -0.44], [2.7, -0.93]], "other_bands'_tops_eV": ["1.29", "2.00", "2.84 (unfinished)"], "moved_with_spin": false, "rise_in_the_cell's_pressure_from_start_to_top_GPa": 0.34}, "notes_on_the_results": {"doubts": ["The motion across the top is chiefly that of other atoms, so the barrier of the hopping atom's own step may differ."]}}, {"cell": 3, "solution_energy_eV": {"RPBE": 0.06}, "barrier_eV": {"r²SCAN": 1.23, "PBEsol": 0.98, "RPBE": 1.38}, "top_over_the_element_eV": {"PBEsol": 0.97, "RPBE": 1.44}, "end_over_start_eV": {"r²SCAN": 0.26, "PBEsol": 0.16, "RPBE": 0.52}, "log10_of_the_hop's_rate_per_s": {"100 °C": {"r²SCAN": -3.7, "PBEsol": -0.3, "RPBE": -5.7, "spread": 5.4}, "400 °C": {"r²SCAN": 4.0, "PBEsol": 5.8, "RPBE": 2.8, "spread": 3.0}}, "host_settled_in_another_run_by_eV": {"r²SCAN": 0.29}, "in_r²SCAN": {"start's_distance_from_the_void_Å": 1.7, "at_the_start": {"neighbours": {"N": {"count": 2, "shortest_Å": 2.03, "mean_Å": 2.1}, "W": {"count": 8, "shortest_Å": 2.47, "mean_Å": 2.72}}, "charge_e": -0.3, "volume_Å³": 15.6, "moment_μB": 0.0, "atoms_near": "N -1.52 0.98 -0.93; N -1.53 -1.16 1.01; W 1.75 -1.06 -1.38; W -0.23 0.84 2.41; W 1.97 1.73 0.56; W 0.11 -2.21 1.54; W -0.49 2.67 -0.30; W -2.55 0.68 0.91; N 0.11 -0.82 -2.74; W -0.32 1.16 -2.63; W 2.17 -0.53 1.90"}, "host_atoms_displaced_over_1_Å_at_the_start": {"W": 3}, "rise_in_the_cell's_pressure_on_insertion_GPa": 2.28, "estimated_change_at_a_relaxed_volume_eV": {"solution_energy": -0.09, "barrier": 0.08}, "at_the_top": {"neighbours": {"N": {"count": 3, "shortest_Å": 2.01, "mean_Å": 2.1}, "W": {"count": 12, "shortest_Å": 2.55, "mean_Å": 3.14}}, "charge_e": 0.18, "volume_Å³": 15.8, "moment_μB": 0.0}, "moving_most_across_the_top": "the guest", "at_the_end": {"neighbours": {"N": {"count": 3, "shortest_Å": 2.05, "mean_Å": 2.18}, "W": {"count": 10, "shortest_Å": 2.57, "mean_Å": 2.92}}, "charge_e": -0.01, "volume_Å³": 14.8, "moment_μB": 0.0}, "jump_Å": 2.03, "neighbours_left_behind": 5, "other_atoms_that_moved_over_1_Å": ["N 1.8"], "band": [[0.0, 0.0], [0.3, 0.47], [0.7, 0.53], [0.7, 0.27], [0.7, 0.76], [0.7, 0.43], [0.4, 0.6], [1.1, 1.14], [1.7, 0.6], [2.0, 0.36], [2.0, 0.21]], "other_bands'_tops_eV": ["1.59", "1.38 (unfinished)", "1.48 (unfinished)", "1.49 (unfinished)", "1.51 (unfinished)"], "moved_with_spin": false, "rise_in_the_cell's_pressure_from_start_to_top_GPa": -1.52}}, {"cell": 3, "barrier_eV": {"PBEsol": 2.64, "RPBE": 2.48}, "end_over_start_eV": {"PBEsol": 2.59, "RPBE": 2.49}, "log10_of_the_hop's_rate_per_s": {"100 °C": {"r²SCAN": -22.5, "PBEsol": -22.7, "RPBE": -20.6, "spread": 2.1}, "400 °C": {"r²SCAN": -6.4, "PBEsol": -6.6, "RPBE": -5.4, "spread": 1.2}}, "in_r²SCAN": {"start's_distance_from_the_void_Å": 0.6, "at_the_start": {"neighbours": {"W": {"count": 13, "shortest_Å": 2.5, "mean_Å": 2.9}}, "charge_e": -0.84, "volume_Å³": 16.3, "moment_μB": 0.0}, "host_atoms_displaced_over_1_Å_at_the_start": {"N": 2}, "rise_in_the_cell's_pressure_on_insertion_GPa": 0.7, "estimated_change_at_a_relaxed_volume_eV": {"solution_energy": -0.01, "barrier": -0.04}, "at_the_top": {"neighbours": {"W": {"count": 10, "shortest_Å": 2.5, "mean_Å": 2.79}}, "charge_e": -0.87, "volume_Å³": 17.5, "moment_μB": 0.0, "atoms_near": "W 0.24 2.44 0.48; W 0.04 -1.46 2.03; W 0.48 -1.07 -2.22; W -1.86 -1.76 -0.43; W -2.24 1.25 -0.77; W 1.77 0.80 2.06; W 2.53 -1.30 0.18; W -0.36 1.57 -2.67; W 2.24 0.83 -2.03; W 0.49 -3.16 0.01; N 3.32 0.72 0.81"}, "moving_most_across_the_top": "W, 2.5 Å from the guest", "at_the_end": {"neighbours": {"W": {"count": 10, "shortest_Å": 2.51, "mean_Å": 2.79}}, "charge_e": -0.89, "volume_Å³": 17.6, "moment_μB": 0.0}, "jump_Å": 2.17, "neighbours_left_behind": 7, "other_atoms_that_moved_over_1_Å": ["W 1.6"], "band": [[0.0, 0.0], [0.1, 0.27], [0.2, 0.48], [0.4, 0.9], [0.8, 1.53], [1.2, 2.16], [1.7, 2.5], [1.9, 2.61], [2.1, 2.65], [2.2, 2.56]], "other_bands'_tops_eV": ["2.66", "2.77", "2.83", "2.84 (unfinished)", "2.86 (unfinished)"], "proposed_paths_that_gave_no_band": 1, "moved_with_spin": false, "rise_in_the_cell's_pressure_from_start_to_top_GPa": 1.04}}], "run_times": ["a search for paths on the learned potential PET-MAD-S 1.6 (101 atoms): 4,911 s on 16 vCPUs (AMD EPYC).", "r²SCAN relaxations and elastic bands in our DFT code, for a guest in a void, 15 runs (101 atoms): 39 to 159 s each on one H200.", "searches for saddles and their ends with a learned potential, and not DFT, 9 runs (101 atoms): 40 to 118 s each on one shared H100.", "a search for paths on the learned potential PET-MAD-S 1.6, 4 runs (101 atoms): 947 to 1,755 s each on 4 vCPUs (AMD EPYC, Intel Xeon).", "r²SCAN relaxations and elastic bands in our DFT code, for a guest in a void, 6 runs (101 atoms): 31 to 99 s each on one H100.", "searches for lower electronic states, and single points in r²SCAN, PBEsol and RPBE, in our DFT code, 2 runs (101 atoms): 89 to 92 s each on one H100.", "searches for lower electronic states, and single points in r²SCAN, PBEsol and RPBE, in our DFT code, 8 runs (100 to 101 atoms): 28 to 98 s each on one H200.", "r²SCAN relaxation of an element's crystal in our DFT code (2 atoms): 12 s on 8 vCPUs (AMD EPYC).", "PBEsol relaxation of an element's crystal in our DFT code (2 atoms): 9 s on 8 vCPUs (AMD EPYC).", "RPBE relaxation of an element's crystal in our DFT code (2 atoms): 8 s on 8 vCPUs (AMD EPYC)."]}